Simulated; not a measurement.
{"material": "MgS₀.₈₁₂₅Se₀.₁₈₇₅/GaAs on GaAs(110)", "family": "junctions between semiconductors of different families", "design": {"substrate": "GaAs", "face": "110", "first": "MgS0.8125Se0.1875", "second": "GaAs"}, "junction": "MgS₀.₈₁₂₅Se₀.₁₈₇₅/GaAs on GaAs(110)", "substrate": "GaAs", "face": "110", "method": "VASP. Each layer is strained to the substrate's lattice and relaxed in r²SCAN+rVV10. Its band edges are HSE06's, plus the shift that spin–orbit coupling gives the valence edge in r²SCAN. A superlattice of the two, relaxed in r²SCAN, lines them up. An alloy's conduction edge is the centre of its lowest unfolded valley. Its valence edge comes from the centre of its cell's three top levels, split again by the standard three-band formula, with its parents' calculated splitting under this strain and the cell's own strength of spin–orbit coupling.", "check_against_measurements": {"summary": "Against 14 measured junctions between families, the barrier for holes missed by 0.38 eV on average and by up to 0.75. Ten have germanium or its tin alloy as one side, six of them from one laboratory, and all ten steps came out too large in size. Only two join a III–V to a II–VI, and both came out about 0.2 eV too small. The other two, with silicon and copper chloride, came out 0.6 eV too small, and silicon-rich layers were left out of these rules after that was seen. Ten were measured on (001), where the offset depends on the interface's make-up, and all were calculated on (110). Barriers for electrons missed by 0.34 on average, their changes were no better than predicting none, and the gaps weren't scored.", "properties": {"barrier for holes": {"bar": "missed, with values 0.38 eV off on average against a bar of 0.34, though its error in a change is 0.17 where predicting no change has 0.49", "least_change_taken_as_resolved": "0.65 eV"}}, "failed": {"barrier for electrons": "an error in a change of 0.34 eV, against a bar of 0.17 and 0.33 for predicting no change"}}, "limits": "The atoms are at rest and the interfaces abrupt. Each layer is taken as coherent and uniform, whether or not it could be grown so. This method's gaps are mostly too small, by up to about 0.3 eV in cubic III–V compounds, 0.5 in cubic II–VI ones and 0.9 in ZnO, so it can close a narrow gap that is really open. Real interfaces between families mix and dope each other, which is left out. Against the centre of the top levels in cells of 256 atoms, in r²SCAN without spin–orbit coupling, an alloy's valence edge was mostly within 0.04 eV, but up to 0.12 too low in alloys of very unlike anions, whose highest, partly localised level lay up to 0.18 above it. The small cell also mixes the valleys, so the conduction edge can lie 0.3 eV above the cell's lowest level, and is then uncertain by about 0.1.", "definition": "A barrier is the step in energy that a carrier meets in passing from the first layer into the second, as the mean of the superlattice's two interfaces. For electrons it is the second layer's conduction edge less the first's, and for holes the first layer's valence edge less the second's.", "barriers_eV": {"HSE06": {"electrons": -0.464, "holes": -2.301}, "HSE06 with spin–orbit coupling": {"electrons": -0.464, "holes": -2.347}}, "alignment_as_calculated": "of type I, with both carriers in the second layer, though its smaller barrier is near enough to zero for the method's error to change the type", "first_layer": {"material": "MgS0.8125Se0.1875", "cell": "one special quasirandom structure of 32 atoms", "unstrained_a_by_Vegards_law_A": 5.701, "mean_strain_in_plane_percent": -0.88, "strain_along_growth_axis_percent": 1.02, "mean_tensile_stress_in_plane_GPa": -0.7, "mean_bond_lengths_A": {"Mg–S": 2.446, "Mg–Se": 2.538}, "band_gap_eV": {"HSE06": 4.177, "HSE06 with spin–orbit coupling": 4.115}, "HSE06_valleys_above_conduction_edge_eV": {"Γ": [0.0], "X": [0.37, 0.37, 0.34], "Δ": [0.56, 0.56, 0.55], "L": [1.77, 1.77, 1.67, 1.67]}, "splitting_of_top_two_valence_bands_from_its_parents_under_this_strain_eV": 0.059, "small_cells_own_highest_level_above_the_valence_edge_eV": 0.139, "structure_before_relaxing": {"cell_A": [[7.992, 0.0, 0.0], [0.0, 11.302, 0.0], [0.0, 0.0, 8.105]], "symbols": ["Mg", "S", "Mg", "S", "Mg", "S", "Mg", "S", "Mg", "S", "Mg", "S", "Mg", "S", "Mg", "Se", "Mg", "S", "Mg", "S", "Mg", "S", "Mg", "Se", "Mg", "S", "Mg", "S", "Mg", "S", "Mg", "Se"], "positions_A": [[0.0, 0.0, 1.013], [0.0, 1.413, 3.039], [1.998, 2.826, 3.039], [1.998, 4.238, 1.013], [0.0, 0.0, 5.066], [0.0, 1.413, 7.092], [1.998, 2.826, 7.092], [1.998, 4.238, 5.066], [0.0, 5.651, 1.013], [0.0, 7.064, 3.039], [1.998, 8.476, 3.039], [1.998, 9.889, 1.013], [0.0, 5.651, 5.066], [0.0, 7.064, 7.092], [1.998, 8.476, 7.092], [1.998, 9.889, 5.066], [3.996, 0.0, 1.013], [3.996, 1.413, 3.039], [5.994, 2.826, 3.039], [5.994, 4.238, 1.013], [3.996, 0.0, 5.066], [3.996, 1.413, 7.092], [5.994, 2.826, 7.092], [5.994, 4.238, 5.066], [3.996, 5.651, 1.013], [3.996, 7.064, 3.039], [5.994, 8.476, 3.039], [5.994, 9.889, 1.013], [3.996, 5.651, 5.066], [3.996, 7.064, 7.092], [5.994, 8.476, 7.092], [5.994, 9.889, 5.066]]}, "structure_after_relaxing": {"cell_A": [[7.992, 0.0, 0.0], [0.0, 11.302, 0.0], [0.0, 0.0, 8.144]], "symbols": ["Mg", "S", "Mg", "S", "Mg", "S", "Mg", "S", "Mg", "S", "Mg", "S", "Mg", "S", "Mg", "Se", "Mg", "S", "Mg", "S", "Mg", "S", "Mg", "Se", "Mg", "S", "Mg", "S", "Mg", "S", "Mg", "Se"], "positions_A": [[0.004, -0.025, 1.017], [0.015, 1.417, 3.011], [1.998, 2.852, 3.05], [1.998, 4.222, 1.018], [0.002, 0.136, 5.09], [0.015, 1.418, 7.168], [1.998, 2.854, 7.13], [1.997, 4.234, 5.09], [-0.0, 5.622, 1.018], [0.006, 7.036, 3.02], [1.998, 8.446, 2.994], [1.999, 9.871, 1.018], [0.057, 5.727, 5.09], [0.005, 7.035, 7.161], [1.998, 8.443, 7.187], [1.998, 9.88, 5.091], [3.993, -0.025, 1.017], [3.981, 1.417, 3.012], [5.994, 2.795, 2.995], [5.993, 4.223, 1.019], [3.995, 0.136, 5.09], [3.981, 1.418, 7.168], [5.994, 2.796, 7.188], [5.993, 4.231, 5.091], [3.995, 5.622, 1.018], [3.99, 7.036, 3.02], [5.994, 8.443, 2.997], [5.994, 9.875, 1.018], [3.938, 5.727, 5.09], [3.991, 7.035, 7.16], [5.994, 8.444, 7.184], [5.994, 9.885, 5.09]]}}, "second_layer": {"material": "GaAs", "cell": "four atoms", "unstrained_a_by_Vegards_law_A": 5.651, "mean_strain_in_plane_percent": 0.0, "strain_along_growth_axis_percent": -0.0, "mean_tensile_stress_in_plane_GPa": -0.0, "mean_bond_lengths_A": {"Ga–As": 2.447}, "band_gap_eV": {"HSE06": 1.412, "HSE06 with spin–orbit coupling": 1.304}, "HSE06_valleys_above_conduction_edge_eV": {"Γ": [-0.0], "L": [0.35, 0.35, 0.35, 0.35], "Δ": [0.62, 0.62, 0.62], "X": [0.65, 0.65, 0.65]}, "r2SCAN_splitting_of_top_two_valence_bands_eV": 0.0, "structure_before_relaxing": {"cell_A": [[3.996, 0.0, 0.0], [0.0, 5.651, 0.0], [0.0, 0.0, 3.996]], "symbols": ["Ga", "As", "Ga", "As"], "positions_A": [[0.0, 0.0, 0.999], [0.0, 1.413, 2.997], [1.998, 2.826, 2.997], [1.998, 4.238, 0.999]]}, "structure_after_relaxing": {"cell_A": [[3.996, 0.0, 0.0], [0.0, 5.651, 0.0], [0.0, 0.0, 3.996]], "symbols": ["Ga", "As", "Ga", "As"], "positions_A": [[0.0, 0.0, 0.999], [0.0, 1.413, 2.997], [1.998, 2.826, 2.997], [1.998, 4.238, 0.999]]}}, "superlattice_before_relaxing": {"cell_A": [[7.992, 0.0, 0.0], [0.0, 11.302, 0.0], [0.0, 0.0, 32.272]], "symbols": ["Mg", "S", "Mg", "S", "Mg", "S", "Mg", "S", "Mg", "S", "Mg", "S", "Mg", "S", "Mg", "Se", "Mg", "S", "Mg", "S", "Mg", "S", "Mg", "Se", "Mg", "S", "Mg", "S", "Mg", "S", "Mg", "Se", "Mg", "S", "Mg", "S", "Mg", "S", "Mg", "S", "Mg", "S", "Mg", "S", "Mg", "S", "Mg", "Se", "Mg", "S", "Mg", "S", "Mg", "S", "Mg", "Se", "Mg", "S", "Mg", "S", "Mg", "S", "Mg", "Se", "Ga", "As", "Ga", "As", "Ga", "As", "Ga", "As", "Ga", "As", "Ga", "As", "Ga", "As", "Ga", "As", "Ga", "As", "Ga", "As", "Ga", "As", "Ga", "As", "Ga", "As", "Ga", "As", "Ga", "As", "Ga", "As", "Ga", "As", "Ga", "As", "Ga", "As", "Ga", "As", "Ga", "As", "Ga", "As", "Ga", "As", "Ga", "As", "Ga", "As", "Ga", "As", "Ga", "As", "Ga", "As", "Ga", "As", "Ga", "As", "Ga", "As", "Ga", "As"], "positions_A": [[0.004, 11.277, 1.017], [0.015, 1.417, 3.011], [1.998, 2.852, 3.05], [1.998, 4.222, 1.018], [0.002, 0.136, 5.09], [0.015, 1.418, 7.168], [1.998, 2.854, 7.13], [1.997, 4.234, 5.09], [7.991, 5.622, 1.018], [0.006, 7.036, 3.02], [1.998, 8.446, 2.994], [1.999, 9.871, 1.018], [0.057, 5.727, 5.09], [0.005, 7.035, 7.161], [1.998, 8.443, 7.187], [1.998, 9.88, 5.091], [3.993, 11.277, 1.017], [3.981, 1.417, 3.012], [5.994, 2.795, 2.995], [5.993, 4.223, 1.019], [3.995, 0.136, 5.09], [3.981, 1.418, 7.168], [5.994, 2.796, 7.188], [5.993, 4.231, 5.091], [3.995, 5.622, 1.018], [3.99, 7.036, 3.02], [5.994, 8.443, 2.997], [5.994, 9.875, 1.018], [3.938, 5.727, 5.09], [3.991, 7.035, 7.16], [5.994, 8.444, 7.184], [5.994, 9.885, 5.09], [0.004, 11.277, 9.162], [0.015, 1.417, 11.156], [1.998, 2.852, 11.195], [1.998, 4.222, 9.163], [0.002, 0.136, 13.234], [0.015, 1.418, 15.313], [1.998, 2.854, 15.274], [1.997, 4.234, 13.234], [7.991, 5.622, 9.163], [0.006, 7.036, 11.165], [1.998, 8.446, 11.139], [1.999, 9.871, 9.162], [0.057, 5.727, 13.234], [0.005, 7.035, 15.305], [1.998, 8.443, 15.332], [1.998, 9.88, 13.236], [3.993, 11.277, 9.162], [3.981, 1.417, 11.156], [5.994, 2.795, 11.139], [5.993, 4.223, 9.164], [3.995, 0.136, 13.234], [3.981, 1.418, 15.313], [5.994, 2.796, 15.332], [5.993, 4.231, 13.235], [3.995, 5.622, 9.163], [3.99, 7.036, 11.164], [5.994, 8.443, 11.141], [5.994, 9.875, 9.163], [3.938, 5.727, 13.234], [3.991, 7.035, 15.305], [5.994, 8.444, 15.328], [5.994, 9.885, 13.235], [0.0, 0.0, 17.288], [0.0, 1.413, 19.286], [1.998, 2.826, 19.286], [1.998, 4.238, 17.288], [0.0, 0.0, 21.284], [0.0, 1.413, 23.282], [1.998, 2.826, 23.282], [1.998, 4.238, 21.284], [0.0, 0.0, 25.28], [0.0, 1.413, 27.278], [1.998, 2.826, 27.278], [1.998, 4.238, 25.28], [0.0, 0.0, 29.275], [0.0, 1.413, 31.273], [1.998, 2.826, 31.273], [1.998, 4.238, 29.275], [0.0, 5.651, 17.288], [0.0, 7.064, 19.286], [1.998, 8.476, 19.286], [1.998, 9.889, 17.288], [0.0, 5.651, 21.284], [0.0, 7.064, 23.282], [1.998, 8.476, 23.282], [1.998, 9.889, 21.284], [0.0, 5.651, 25.28], [0.0, 7.064, 27.278], [1.998, 8.476, 27.278], [1.998, 9.889, 25.28], [0.0, 5.651, 29.275], [0.0, 7.064, 31.273], [1.998, 8.476, 31.273], [1.998, 9.889, 29.275], [3.996, 0.0, 17.288], [3.996, 1.413, 19.286], [5.994, 2.826, 19.286], [5.994, 4.238, 17.288], [3.996, 0.0, 21.284], [3.996, 1.413, 23.282], [5.994, 2.826, 23.282], [5.994, 4.238, 21.284], [3.996, 0.0, 25.28], [3.996, 1.413, 27.278], [5.994, 2.826, 27.278], [5.994, 4.238, 25.28], [3.996, 0.0, 29.275], [3.996, 1.413, 31.273], [5.994, 2.826, 31.273], [5.994, 4.238, 29.275], [3.996, 5.651, 17.288], [3.996, 7.064, 19.286], [5.994, 8.476, 19.286], [5.994, 9.889, 17.288], [3.996, 5.651, 21.284], [3.996, 7.064, 23.282], [5.994, 8.476, 23.282], [5.994, 9.889, 21.284], [3.996, 5.651, 25.28], [3.996, 7.064, 27.278], [5.994, 8.476, 27.278], [5.994, 9.889, 25.28], [3.996, 5.651, 29.275], [3.996, 7.064, 31.273], [5.994, 8.476, 31.273], [5.994, 9.889, 29.275]]}, "superlattice_after_relaxing": {"cell_A": [[7.992, 0.0, 0.0], [0.0, 11.302, 0.0], [0.0, 0.0, 32.272]], "symbols": ["Mg", "S", "Mg", "S", "Mg", "S", "Mg", "S", "Mg", "S", "Mg", "S", "Mg", "S", "Mg", "Se", "Mg", "S", "Mg", "S", "Mg", "S", "Mg", "Se", "Mg", "S", "Mg", "S", "Mg", "S", "Mg", "Se", "Mg", "S", "Mg", "S", "Mg", "S", "Mg", "S", "Mg", "S", "Mg", "S", "Mg", "S", "Mg", "Se", "Mg", "S", "Mg", "S", "Mg", "S", "Mg", "Se", "Mg", "S", "Mg", "S", "Mg", "S", "Mg", "Se", "Ga", "As", "Ga", "As", "Ga", "As", "Ga", "As", "Ga", "As", "Ga", "As", "Ga", "As", "Ga", "As", "Ga", "As", "Ga", "As", "Ga", "As", "Ga", "As", "Ga", "As", "Ga", "As", "Ga", "As", "Ga", "As", "Ga", "As", "Ga", "As", "Ga", "As", "Ga", "As", "Ga", "As", "Ga", "As", "Ga", "As", "Ga", "As", "Ga", "As", "Ga", "As", "Ga", "As", "Ga", "As", "Ga", "As", "Ga", "As", "Ga", "As", "Ga", "As"], "positions_A": [[0.003, 11.182, 1.072], [0.016, 1.286, 3.072], [1.998, 2.706, 3.049], [1.998, 4.1, 1.018], [-0.0, -0.03, 5.118], [0.014, 1.282, 7.172], [1.998, 2.711, 7.123], [1.998, 4.084, 5.087], [7.994, 5.52, 1.052], [0.011, 6.884, 3.072], [1.998, 8.284, 2.961], [1.998, 9.756, 0.997], [0.057, 5.56, 5.118], [0.008, 6.895, 7.166], [1.998, 8.305, 7.174], [1.998, 9.724, 5.063], [3.993, 11.182, 1.073], [3.98, 1.286, 3.072], [5.994, 2.644, 2.961], [5.994, 4.105, 0.988], [3.996, -0.03, 5.118], [3.982, 1.282, 7.172], [5.994, 2.656, 7.174], [5.994, 4.077, 5.066], [3.993, 5.52, 1.052], [3.985, 6.884, 3.072], [5.994, 8.264, 2.976], [5.994, 9.754, 1.015], [3.939, 5.56, 5.118], [3.988, 6.895, 7.166], [5.994, 8.292, 7.169], [5.994, 9.724, 5.066], [0.007, 11.151, 9.159], [0.014, 1.274, 11.155], [1.998, 2.703, 11.145], [1.998, 4.087, 9.137], [-0.0, -0.04, 13.22], [0.016, 1.298, 15.289], [1.998, 2.749, 15.22], [1.998, 4.083, 13.165], [7.995, 5.482, 9.158], [0.008, 6.885, 11.159], [1.998, 8.293, 11.086], [1.998, 9.741, 9.134], [0.056, 5.55, 13.218], [0.009, 6.907, 15.284], [1.998, 8.335, 15.301], [1.998, 9.723, 13.175], [3.989, 11.151, 9.159], [3.981, 1.274, 11.155], [5.994, 2.646, 11.09], [5.994, 4.09, 9.136], [3.996, -0.04, 13.22], [3.98, 1.298, 15.289], [5.994, 2.685, 15.305], [5.994, 4.074, 13.18], [3.993, 5.482, 9.158], [3.988, 6.885, 11.159], [5.994, 8.281, 11.09], [5.994, 9.742, 9.134], [3.939, 5.55, 13.218], [3.987, 6.907, 15.284], [5.994, 8.317, 15.286], [5.994, 9.724, 13.171], [0.003, 0.059, 17.345], [-0.002, 1.579, 19.266], [1.998, 2.995, 19.289], [1.998, 4.331, 17.257], [-0.0, 0.161, 21.271], [0.0, 1.572, 23.278], [1.998, 2.988, 23.296], [1.998, 4.397, 21.294], [0.0, 0.161, 25.283], [0.0, 1.57, 27.285], [1.998, 2.986, 27.31], [1.998, 4.396, 25.302], [0.0, 0.173, 29.292], [-0.002, 1.501, 31.33], [1.998, 2.874, 31.23], [1.998, 4.402, 29.318], [0.003, 5.703, 17.354], [-0.001, 7.235, 19.265], [1.998, 8.654, 19.3], [1.998, 9.988, 17.269], [-0.0, 5.813, 21.269], [0.0, 7.222, 23.278], [1.998, 8.637, 23.301], [1.998, 10.049, 21.304], [0.0, 5.811, 25.283], [0.0, 7.219, 27.284], [1.998, 8.635, 27.306], [1.998, 10.048, 25.302], [0.0, 5.824, 29.293], [-0.0, 7.159, 31.326], [1.998, 8.533, 31.214], [1.998, 10.056, 29.305], [3.993, 0.059, 17.345], [3.998, 1.579, 19.266], [5.994, 3.001, 19.301], [5.994, 4.337, 17.275], [3.996, 0.161, 21.271], [3.996, 1.572, 23.278], [5.994, 2.987, 23.301], [5.994, 4.398, 21.304], [3.996, 0.161, 25.283], [3.996, 1.57, 27.285], [5.994, 2.985, 27.306], [5.994, 4.397, 25.302], [3.996, 0.173, 29.292], [3.998, 1.501, 31.33], [5.994, 2.878, 31.212], [5.994, 4.405, 29.306], [3.993, 5.703, 17.354], [3.997, 7.235, 19.265], [5.994, 8.659, 19.291], [5.994, 9.988, 17.252], [3.996, 5.813, 21.269], [3.995, 7.222, 23.278], [5.994, 8.636, 23.299], [5.994, 10.048, 21.3], [3.996, 5.811, 25.283], [3.995, 7.219, 27.284], [5.994, 8.635, 27.308], [5.994, 10.048, 25.302], [3.996, 5.824, 29.293], [3.996, 7.159, 31.326], [5.994, 8.536, 31.224], [5.994, 10.056, 29.31]]}, "run_times": ["r²SCAN+rVV10 relaxation of a strained layer in VASP, 2 runs (4 to 32 atoms): 31 to 4,300 s each on 16 vCPUs (AMD EPYC, Intel Xeon).", "r²SCAN and HSE06 levels of a strained layer in VASP, 2 runs (4 to 32 atoms): 118 to 1,272 s each on 16 vCPUs (AMD EPYC, Intel Xeon).", "r²SCAN levels of a strained layer, without and with spin–orbit coupling, in VASP, 2 runs (4 to 32 atoms): 30 to 473 s each on 16 vCPUs (AMD EPYC, Intel Xeon).", "r²SCAN relaxation of the superlattice in VASP (128 atoms): 2,040 s on 60 vCPUs (AMD EPYC)."]}